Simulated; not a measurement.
{"formula": "BaCaZnP2", "space_group": "Cmc2_1", "property": "point defect", "of": {"defect": "Ca vacancy"}, "method": {"name": "r²SCAN+rVV10 supercell at one k-point, searched from several starting structures in PBEsol, corrected for its size, and set against HSE06's band edges", "program": "VASP 6.6.1, with our DFT code for the band edges and the permittivity, and pydefect 0.10.1 for the correction"}, "notes": ["Charges from +2 to −2 were calculated, in a supercell of 50 atoms whose images lie 10.9 Å apart. There, at one mean-value k-point, away from Γ, VASP relaxed 26 defect structures with PBEsol, and then, with r²SCAN+rVV10, the best at each charge that the defect held. A relaxation stops, often at its first step in the second functional, once it is predicted to gain under 4 meV more in the first or 8 meV in the second, and that gain is counted. One that runs out of steps may have up to 50 meV left. The size correction (after Kumagai and Oba) uses a static permittivity of 15.6 to 18.4 by axis."], "caution": "Some of these results are doubtful; see the notes after them.", "values": {"host_band_gap_eV": 1.19, "stable_charges": [2, 0, -2], "further_charges_may_be_stable": true, "transition_levels": [{"charges": "+2/0", "above_valence_band_eV": 0.1, "below_conduction_band_eV": 1.1}, {"charges": "0/-2", "above_valence_band_eV": 0.24, "below_conduction_band_eV": 0.95}], "formation_energy_with_fermi_level_at_valence_band_top_eV": {"+2": 2.29, "0": 2.48, "-2": 2.96}, "formation_energy_with_fermi_level_in_mid_gap_eV": 1.77, "growth_for_these_energies": {"favours_the_defect": "most", "chemical_potentials_from_elements_at_0_K_eV": {"Ca": -2.19}, "in_equilibrium_with": ["solid BaP₂ from the Materials Project", "solid BaZn₂P₂ (structure by analogy)"]}, "opposite_growth": {"chemical_potentials_from_elements_at_0_K_eV": {"Ca": -1.08}, "in_equilibrium_with": ["solid Ca₂ZnP₂ (structure by analogy)", "solid BaZn₁₃ from the Materials Project", "solid BaCa₂P₂ (structure by analogy)"], "adds_to_formation_energy_eV": 1.1}}, "structure": {"cell": {"a": 4.205, "b": 16.826, "c": 6.932}, "sites": [["Ba", "4a", 0, 0.2021, 0], ["Ca", "4a", 0, 0.0251, 0.2988], ["Zn", "4a", 0, 0.4114, 0.1404], ["P", "4a", 0, 0.1563, 0.5543], ["P", "4a", 0, 0.446, 0.5078]], "relaxed_in": "r²SCAN+rVV10", "starting_structure": "a calculated one from the Open Quantum Materials Database"}, "ground_state": {"method": "r²SCAN+rVV10", "program": "our DFT code", "energy_above_hull_meV_per_atom": 0, "magnetic_order": "none"}, "notes_on_the_results": {"notes": ["Aligned by the mean electrostatic potential, HSE06's valence-band top lies 0.23 eV below r²SCAN+rVV10's, and its conduction-band bottom 0.15 eV above r²SCAN+rVV10's, whose gap is 0.82 eV with the supercell's settings. Unless it is said below, a deep level stays put while those edges move, so its depth changes by that edge's shift.", "The level (+2/0) takes more than one electron at once, and there the charge +1 lies at most 0.10 eV higher (which is what a free hole adds to the charge of 0), so the size of any negative U isn't known. The level (0/−2) takes more than one electron at once (negative U), and there the charge −1 lies 0.13 eV higher by a hydrogen-like estimate.", "At a charge of −2, its 5 nearest P (at first 2.83 to 2.95 Å away) move about 0.05 Å outwards, and its 4 nearest Zn (at first 3.05 to 3.34 Å away) move about 0.2 Å inwards. At a charge of 0, one P atom nearby moves 1.0 Å towards the site, and then has 1 Zn at 2.37 Å, 1 P at 2.38 Å, 3 Ca at 2.78 to 3.26 Å and 1 Ba at 3.30 Å, while one other P atom moves 0.6 Å towards the site. At a charge of +2, one P atom nearby moves 1.8 Å towards the site, and then has 2 P at 2.24 to 2.28 Å and 1 Zn at 2.44 Å.", "At a charge of +2 at least one starting structure didn't settle, or rearranged the whole cell, and is left out. At a charge of 0 or above, the vacancy's holes can bond the anions around it in many ways. So further starting structures brought those anions together, or moved one towards the empty site. The most promising new structures, if any, were also relaxed in r²SCAN+rVV10, and count where it finds them clearly lower. A still lower one isn't ruled out. That near the valence-band top, and at so high a charge, (+2/0) may not lie in the gap at all, given the error of the correction for the cell's size.", "The level (+2/0) lies inside r²SCAN's own valence band, and would leave the gap if it moved with that edge to HSE06's. Only the nearest neighbours are listed, so longer bonds may be left out.", "The remaining notes are on the crystal's structure and ground state.", "At its size, the gap in r²SCAN+rVV10 is typically 20 to 40% too narrow, by our tests, and can be under half the real one."], "on_the_method": {"known_error": "This sort of defect wasn't checked systematically, but donors' levels deeper than 0.1 eV were 0.4 eV from measured ones on average, and anion vacancies' 0.6 eV; formation energies were 0.5 eV off for Schottky and Frenkel pairs, nearly all in halides, and a like calculation of neutral oxygen vacancies was 0.8 eV off."}}, "run_times": {"this_property": ["Our DFT code, r²SCAN single point, 2 runs (10 atoms): 11 s (48 k-points) and 21 s (162 k-points) on 4 vCPUs (AMD EPYC).", "Our DFT code, r²SCAN single point with band energies (10 atoms, 135 k-points, bands at 99 k-points): 15 s on 16 vCPUs (AMD EPYC).", "Our DFT code, r²SCAN single point with band energies (10 atoms, 135 k-points, bands at 8 k-points): 18 s on 4 vCPUs (AMD EPYC).", "Our DFT code, HSE06 single point (10 atoms, 80 k-points): 99 s on 16 vCPUs (AMD EPYC).", "Our DFT code, r²SCAN single point with band energies (10 atoms, 135 k-points, bands at 4 k-points): 17 s on 4 vCPUs (AMD EPYC).", "Our DFT code, r²SCAN DFPT Γ-point phonons, permittivity and Born charges with their ground state (10 atoms, 135 k-points, further k-points of its own for the field's response): 72 s on 16 vCPUs (AMD EPYC).", "pydefect, finite-size charge corrections, 18 runs: 1 to 3 s each on 4 vCPUs, summing to 37 s.", "Its runs, timed or not, include those on the perfect crystal, and any on an element, but not those behind its hull of competing phases."]}}